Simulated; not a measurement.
{"formula": "Mn2Au3Zn", "space_group": "Cmmm", "property": "magnetocrystalline anisotropy and orbital moments", "method": {"name": "r²SCAN with spin–orbit coupling, in the projected form, by second variation, summed by tetrahedra, without the spins' canting", "program": "dft", "known_error": "On 20 ferromagnetic metals in our tests, given their measured structures and orders, it had the measured easy direction for 16 and the anisotropy constant within a factor of two for 10, but another order can reverse its sign. r²SCAN has no unique form for spins that can tilt. On 60 random magnets with small cells, in the DFT code but with smearing, older PAW data and coarser k-meshes, the spin–orbit part in its multicollinear form, which we trust less, differed from the projected form's by a median of 21%, and had the other sign for 6."}, "notes": ["These values belong to the calculated collinear order, which may well not be the real one, and another order would have others.", "The anisotropy field is 2K/M, the magnetic hardness is √(K/μ₀M²), and the bound on the energy product is for a coercivity as large as that field.", "With so heavy an element, second variation can be a third off a self-consistent result.", "The anisotropy is for 0 K, and includes the dipolar energy. We haven't tested the orbital moments against measurements.", "The remaining notes are on the crystal's structure and ground state.", "A non-collinear magnetic order, of which none was calculated, may be lower.", "r²SCAN can give a metal moments that are too large, or that the real one lacks, and can choose the wrong order.", "r²SCAN's large moments on Mn made several metals' volumes over 5% too large in our tests."], "structure": {"cell": {"a": 4.574, "b": 13.73, "c": 6.193}, "sites": [["Mn", "2a", 0, 0, 0], ["Mn", "2d", 0, 0, 0.5], ["Mn", "4i", 0, 0.3349, 0], ["Au", "4l", 0, 0.5, 0.2517], ["Au", "8n", 0, 0.1696, 0.2546], ["Zn", "4j", 0, 0.3374, 0.5]], "relaxed_in": "r²SCAN", "starting_structure": "a calculated one from the Alexandria database"}, "values": {"anisotropy_constant_MJ_per_m3": 0.5, "anisotropy_energy_meV_per_magnetic_atom": 0.15, "easy_axis": "[−0.03 1 0]", "hard_axis": "c", "direction_is_clear_of_the_k_point_error": true, "anisotropy_field_T": 2.4, "magnetic_hardness_parameter": 1.49, "bound_on_the_energy_product_kJ_per_m3": 56, "spin_magnetisation_T": 0.53, "orbital_moments_μB": {"spins along [−0.03 1 0]": {"Mn1": -0.011, "Mn2": -0.013, "Mn3": -0.01, "Au1": 0.006, "Au2": 0.018}, "spins along [1 0 0]": {"Mn1": -0.01, "Mn2": -0.005, "Mn3": -0.01, "Au1": 0.015, "Au2": 0.014}}}, "ground_state": {"method": "r²SCAN", "program": "dft", "energy_above_hull_meV_per_atom": 6, "magnetic_order": "ferrimagnetic"}, "notes_on_the_results": {"notes": ["In the calculated order, spins are opposed in all of the Mn1–Mn2 pairs at 3.10 Å and in none of the Mn1–Mn3 pairs at 3.22 Å. An element's sites are numbered as they come in the structure. The real crystal's pattern can be another.", "Spin–orbit coupling is added to the collinear state by second variation. In r²SCAN the spin moments within atomic spheres are Mn1 4.22, Mn2 −4.16, Mn3 4.20, Au2 0.04 μB.", "The easiest direction is [−0.03 1 0]. Spins along [1 0 0] cost 0.151 meV per magnetic atom more, and along c, the hardest, 3.347. The barrier between the first two is K = 0.50 MJ/m³, to within about 0.07 from the k-points and how they are summed.", "In meV per magnetic atom, the energy along [1 0 0] less that along [−0.03 1 0] is made of +0.167 from spin–orbit coupling in second variation with smearing, −0.011 from removing the smearing and −0.005 from the dipolar fields between the atoms (without a sample's shape). Half the change in each element's spin–orbit energy is Mn −0.049, Au +0.198, Zn +0.000. That splits what two elements cause together equally between them, and would add up to the first part if second order were exact.", "Orbital moments are means over a site's atoms, projected on orthogonalised (Löwdin) atomic orbitals, in second variation, and positive where parallel to the atom's spin.", "The dipolar part is summed over the spin density of the run without spin–orbit coupling. It leaves out each atom's field on itself, taking an atom to be all the points that lie nearest to it.", "In its projected form, r²SCAN sees the spin density only along the direction that is being tested, so a tilt of the spins away from that direction has no exchange field. Symmetry lets the spins cant when they lie along some of these directions. The projected form leaves out the energy of that canting, which can exceed the whole anisotropy, and reverse its sign.", "The finest k-mesh has 6,480 points. The directions' energies are summed on it by tetrahedra, which have no smearing but converge more slowly with the k-mesh. The density, the spin and orbital moments and the elements' shares have a Gaussian smearing of 0.1 eV. The PAW data and the cutoff, of 528 eV, are the defaults of the DFT code.", "The remaining notes are on the crystal's structure and ground state.", "The crystal's relaxation began in space group P2/m with 12 atoms in the primitive cell, and ended within 0.03 Å of the higher symmetry of space group Cmmm."]}, "run_times": {"this_property": ["r²SCAN single point (12 atoms, 240 k-points, spin-polarised): 55 s on 8 vCPUs (Intel Xeon).", "NumPy and SciPy, dipolar sum over the spin density: 8 s on 8 vCPUs (Intel Xeon).", "r²SCAN single point with force-theorem magnetic anisotropy, continued from the converged state, 2 runs (12 atoms, 240 k-points, spin-polarised): 11 min (1,920-point k-mesh for the non-self-consistent bands) and 25 min (6,480-point k-mesh for the non-self-consistent bands) on 8 vCPUs (Intel Xeon).", "Together these used 5.0 vCPU-hours."]}}